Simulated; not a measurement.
{"property": "how strain changes a hop's barrier", "host": "rutile SnO2", "formula": "SnO2", "defect": "an interstitial Co", "symbol": "Co_i", "method": "Plane-wave PAW DFT, in a supercell of 120 sites with one k-point away from Γ, Gaussian smearing of 0.01 eV and no symmetry, at 0 K and without vibrations, dispersion or spin–orbit coupling. The starts are the lowest form and the highest saddle of the lowest path for long-range travel that a search with elastic bands had found in r²SCAN, without strain and with an older build. r²SCAN relaxed the atoms to 0.005 eV/Å without strain, and to 0.01 at each strain of the series. The saddle, to twice those forces, came from a minimum-mode search that tested its curvature and order once but not its ends, and was mostly followed by relaxations across that mode and our own Newton steps along it. HSE06 and PBEsol each moved the atoms again, without strain. Each method has its own lattice and elastic constants, and its cutoff's middle is 570 eV in r²SCAN, 510 eV in HSE06 and 510 eV in PBEsol. Each relaxed cell was searched for lower electronic states, with an open shell's net spin held. A strained one starts from the unstrained structure and magnetic order, so another form may come lower under strain. Dipoles come from the stress less the perfect supercell's, averaged over the defect's own symmetry. Charged formation energies have Kumagai and Oba's correction, with r²SCAN's static permittivity and its slope in the strain. Their dipoles take the band edge's own slope, in place of the program's estimated offset. A barrier is a plain difference of energies.", "known_error": "This kind missed its check against measurements. The main methods missed five measured migration volumes, all small, by 93% of their mean size on average. Only one was in a host with a gap, germanium, where r²SCAN has the right sign but over twice the size. No saddle's anisotropy was checked. A migration volume can depend on the supercell's size, mostly in oxides and Ge. In r²SCAN a larger supercell changed 13 of 77 migration volumes by over 10% and 0.5 Å³, with a median of 19% among those. Ten of them were among the 32 in oxides, and two among the five in Ge.", "definitions": "Strain and stress are positive in tension. The conventional cell's a lies along x and its b in the plane of x and y, and tensors are listed as xx, yy, zz, yz, xz and xy. The elastic dipole is minus the formation energy's slope in the strain, with the atoms' chemical potentials fixed. The relaxation volume is that energy's slope in the pressure, where 1 Å³ is 6.24 meV/GPa. It's the crystal's change of volume at a fixed number of sites. An atom's listed neighbours are only its nearest, and may leave out bonds that are over about a tenth longer. A charged defect's values depend on where its electrons go, and have the Fermi level tied to the valence band's top unless they name the conduction band. Where a strain splits either edge, dipoles and slopes take its mean. The barrier is the saddle's energy over the lowest form's, which needn't lie beside it, and leaves out the defect's formation. The migration dipole is the saddle's less the mean over the lowest form's orientations, and a positive migration volume means that pressure raises the barrier. Under biaxial strain the crystal is a film on the named plane with a free face, and under uniaxial stress a bar along the named direction with free sides, both by linear elasticity. Slopes are for the printed orientation under each equivalent plane or direction. The series takes at each sign the one that lowers the energy most, as if the defect could turn, and does so for the form and the saddle separately, so it gives the easiest copy of this hop, which needn't be enough for long-range travel. The barrier's slopes hold only while a strain splits the lowest form's orientations by less than kT.", "notes": ["By the search, a change of spin on the way could lower the barrier.", "This charge needn't be the stable one at a given Fermi level.", "Without strain, one such path runs only along one line, or any equivalent one, and the search found none as low that spreads further.", "All the methods share a supercell and k-point that needn't have the host's symmetry. Where an unpaired electron has nearly equal orbitals to choose from, that can pick one or turn the dipole.", "In r²SCAN the search for lower electronic states lowered the lowest form by 0.03 eV, and the values are for that lower state.", "In r²SCAN the search for lower electronic states lowered the saddle by 1.55 eV, and the values are for that lower state."], "host_crystal": {"space_group": "P4_2/mnm", "a_b_c_Å": {"r²SCAN": [4.76, 4.76, 3.201], "HSE06": [4.755, 4.755, 3.188], "PBEsol": [4.769, 4.769, 3.212]}, "volume_per_atom_Å3": {"r²SCAN": 12.08, "HSE06": 12.01, "PBEsol": 12.18}, "bulk_modulus_GPa": {"r²SCAN": 203, "HSE06": 206, "PBEsol": 187}, "elastic_constants_in_r²SCAN_GPa": {"C11": 255, "C12": 174, "C13": 152, "C33": 437, "C44": 100, "C66": 205}, "band_gap_eV": {"r²SCAN": 1.78, "HSE06": 2.94, "PBEsol": 0.92}, "gap_under_pressure_meV_per_GPa": {"r²SCAN": 53.5, "HSE06": 55.0, "PBEsol": 53.6}}, "lowest_form": {"charge": 3, "net_spin_μB": 0, "structure_in_r²SCAN": {"point_group_within_0.1_Å": "2/m", "in_words": "One Co lies between the sites, with 6 O at 1.84 to 1.99 Å. The host's other largest moves are O by 0.36 Å, O by 0.36 Å, O by 0.36 Å and O by 0.36 Å.", "nearest_atoms_Å": ["Co 0.00 0.00 0.00", "O -1.01 -1.54 0.00", "O 1.01 1.54 0.00", "O -1.24 0.76 -1.36", "O 1.24 -0.76 1.36", "O 1.24 -0.76 -1.36", "O -1.24 0.76 1.36"]}, "Bader_charges_and_volumes_in_r²SCAN": "Co +1.43 e and 7.1 Å³; the perfect host's O -1.31 e and 13.2 Å³; the perfect host's Sn +2.63 e and 9.9 Å³", "elastic_dipole_eV": {"r²SCAN": [4.5, 14.2, 4.8, 0.0, 0.0, 4.2], "HSE06": [4.7, 14.1, 4.3, 0.0, 0.0, 4.4], "PBEsol": [3.2, 13.0, 4.7, 0.0, 0.0, 4.0]}, "relaxation_volume_Å3": {"r²SCAN": 6.7, "HSE06": 6.6, "PBEsol": 6.5}, "relaxation_volume_with_the_Fermi_level_at_the_conduction_band_Å3": {"r²SCAN": 32.4, "HSE06": 33.1, "PBEsol": 32.2}}, "saddle": {"charge": 3, "net_spin_μB": 2, "structure_in_r²SCAN": {"point_group_within_0.04_Å": "-4", "in_words": "One Co lies between the sites, with 4 O at 1.82 Å. The host's other largest moves are Sn by 0.30 Å, Sn by 0.30 Å, Sn by 0.30 Å and Sn by 0.30 Å. The largest moments, in μB, are 1.72 on Co.", "nearest_atoms_Å": ["Co 0.00 0.00 0.00", "O 1.43 -0.93 0.66", "O -0.93 -1.43 -0.66", "O -1.43 0.93 0.66", "O 0.93 1.43 -0.66", "Sn 0.01 -2.68 0.86", "Sn -0.01 2.68 0.86", "Sn 2.68 0.01 -0.86", "Sn -2.68 -0.01 -0.86"]}, "Bader_charges_and_volumes_in_r²SCAN": "Co +1.43 e and 8.2 Å³", "elastic_dipole_eV": {"r²SCAN": [14.5, 14.5, 9.4, 0.0, 0.0, 0.0], "HSE06": [15.4, 15.4, 9.2, 0.0, 0.0, 0.0], "PBEsol": [12.9, 12.9, 9.3, 0.0, 0.0, 0.0]}, "relaxation_volume_Å3": {"r²SCAN": 10.7, "HSE06": 11.1, "PBEsol": 10.6}, "relaxation_volume_with_the_Fermi_level_at_the_conduction_band_Å3": {"r²SCAN": 36.5, "HSE06": 37.6, "PBEsol": 36.4}}, "hop": {"largest_moves_between_its_ends": "Co by (0.0, 0.0, -1.6) Å", "barrier_eV": {"r²SCAN": 1.01, "HSE06": 0.84, "PBEsol": 1.15}, "migration_dipole_eV": {"r²SCAN": [5.2, 5.2, 4.6, 0.0, 0.0, 0.0], "HSE06": [5.9, 5.9, 4.8, 0.0, 0.0, 0.0], "PBEsol": [4.8, 4.8, 4.6, 0.0, 0.0, 0.0]}, "migration_volume_Å3": {"r²SCAN": 4.0, "HSE06": 4.5, "PBEsol": 4.1}, "slopes_of_the_barrier": {"meV_per_%_of_biaxial_strain": {"(0 0 1)": {"r²SCAN": -72, "HSE06": -85, "PBEsol": -64}}, "meV_per_%_of_strain_under_uniaxial_stress": {"[1 0 0], [0 1 0]": {"r²SCAN": -14, "HSE06": -18, "PBEsol": -12}}}, "classical_rates_with_an_assumed_prefactor_of_1e13_per_s": {"at_400_°C": {"log10_of_hops_per_s": {"r²SCAN": 5.4, "HSE06": 6.7, "PBEsol": 4.4}, "factor_at_1_GPa_of_pressure": {"r²SCAN": 0.65, "HSE06": 0.62, "PBEsol": 0.64}, "range_of_the_methods_in_decades": 2.3}}}, "agreement_of_the_methods": "Each of the defect's volumes and slopes has 3 methods. Of the 7 that aren't close to zero, they agree on every sign, and their range is a median 5% of the largest size.", "series_in_r²SCAN": {"hydrostatic_pressure": {"volume_change_%": [-1.5, 0.0, 1.5], "pressure_GPa": [3.18, 0.0, -2.92], "lowest_form": {"mean_distance_from_Co_to_its_6_nearest_O_Å": [1.936, 1.942, 1.948]}, "saddle": {"mean_distance_from_Co_to_its_4_nearest_O_Å": [1.823, 1.825, 1.828]}, "barrier_eV": [1.091, 1.013, 0.938]}, "biaxial_strain_on_(0 0 1)": {"strain_%": [-2.0, -1.0, 0.0, 1.0, 2.0], "stress_GPa": [-6.9, -3.34, 0.0, 3.11, 6.0], "volume_change_per_unit_strain": 1.31, "lowest_form": {"mean_distance_from_Co_to_its_6_nearest_O_Å": [1.931, 1.937, 1.942, 1.948, 1.955]}, "saddle": {"mean_distance_from_Co_to_its_4_nearest_O_Å": [1.817, 1.821, 1.825, 1.83, 1.834]}, "barrier_eV": [1.157, 1.085, 1.013, 0.94, 0.865]}, "uniaxial_stress_along_[1 0 0]_unless_another_is_named": {"strain_%": [-1.0, 0.0, 1.0], "stress_GPa": [-1.27, 0.0, 1.29], "volume_change_per_unit_strain": 0.26, "lowest_form": {"direction": ["[1 0 0]", null, "[0 1 0]"], "mean_distance_from_Co_to_its_6_nearest_O_Å": [1.94, 1.942, 1.942]}, "saddle": {"mean_distance_from_Co_to_its_4_nearest_O_Å": [1.825, 1.825, 1.826]}, "barrier_eV": [1.105, 1.013, 1.076]}}, "run_times": ["r²SCAN relaxation and search for lower states of the perfect supercell, in the DFT code (120 atoms): 69 s on 8 vCPUs (AMD EPYC).", "r²SCAN relaxation and search for lower states, in the DFT code (121 atoms): 2,350 s on 8 vCPUs (Intel Xeon).", "r²SCAN relaxations and searches for lower states under strain of the perfect supercell, in the DFT code, 4 runs (120 atoms): 148 to 257 s each on 8 vCPUs (AMD EPYC, Intel Xeon).", "r²SCAN relaxations and searches for lower states under strain, in the DFT code (121 atoms): 6,943 s on 8 vCPUs (Intel Xeon).", "r²SCAN saddle search and search for lower states, in the DFT code (121 atoms): 4,504 s on 8 vCPUs (AMD EPYC 9755).", "r²SCAN saddle searches and searches for lower states under strain, in the DFT code (121 atoms): 4,604 s on 8 vCPUs (AMD EPYC 9755).", "HSE06 relaxation and search for lower states of the perfect supercell, in the DFT code (120 atoms): 27 s on one H200.", "HSE06 relaxation and search for lower states, in the DFT code (121 atoms): 114 s on one H100.", "HSE06 saddle search and search for lower states, in the DFT code (121 atoms): 39 s on one H100.", "PBEsol relaxation and search for lower states of the perfect supercell, in the DFT code (120 atoms): 44 s on 8 vCPUs (AMD EPYC).", "PBEsol relaxation and search for lower states, in the DFT code (121 atoms): 456 s on 8 vCPUs (Intel Xeon).", "PBEsol saddle search and search for lower states, in the DFT code (121 atoms): 168 s on 8 vCPUs (Intel Xeon)."]}